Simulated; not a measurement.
{"formula": "Ni3Sn2S2", "space_group": "R-3m", "property": "phonon spectrum", "method": {"name": "harmonic phonons by finite displacements in r²SCAN", "program": "The DFT code for the forces and phonopy 4.13 for the interpolation, with our own scripts for the force constants and sums", "known_error": "In our tests on crystals that r²SCAN makes metals without moments, the entropy at 298 K was typically 2% from the measured one and at worst 13% too low (13 crystals), the highest optical frequency at Γ, without any longitudinal shift, typically 4% and at worst 14% (14), and the zone's boundary wasn't tested."}, "notes": ["The force constants are from frozen waves at 4 distinct wavevectors, on a superlattice that is at least 10 Å across.", "The electrons are smeared by 0.15 eV, which weakens any anomaly that comes from the Fermi surface.", "The sums over the modes are given whether or not the crystal survives to each temperature, and leave out anharmonicity, thermal expansion and the electrons' part.", "The k-points can move a metal's low modes far: in our tests a denser mesh raised one by half in one metal, and made a large imaginary one real in another.", "An instability that the Fermi surface causes between the calculated wavevectors could be missed, as could a weak one to a uniform strain.", "The Debye temperature is that of a Debye spectrum with the same mean frequency, and can lie far from the usual one, which rests on the sound waves.", "The dispersion's lines are in the reciprocal axes of the conventional cell, and run from Γ up to the wave that doubles the primitive cell. A point with * is interpolated, which is least sure for the lowest branches, and can make a real mode imaginary.", "Wavevectors q are in the reciprocal axes of the conventional cell.", "The values leave out spin–orbit coupling."], "structure": {"cell": {"a": 5.503, "c": 13.048}, "sites": [["Ni", "9d", 0.5, 0, 0.5], ["Sn", "3a", 0, 0, 0], ["Sn", "3b", 0, 0, 0.5], ["S", "6c", 0, 0, 0.2794]], "relaxed_in": "r²SCAN", "starting_structure": "a measured one from the Crystallography Open Database"}, "values": {"has_imaginary_modes": false, "highest_frequency_cm-1": 398, "optical_frequencies_at_gamma_cm-1": [75, 87, 87, 87, 123, 123, 133, 133, 141, 171, 171, 201, 285, 285, 351, 351, 373, 391], "frequencies_at_zone_boundary_cm-1": {"q = (0, 1/2, 1)": [48, 68, 92, 97, 100, 106, 107, 109, 116, 124, 127, 128, 140, 161, 163, 295, 313, 323, 348, 380, 388], "q = (1/2, 0, 1/2)": [60, 63, 76, 83, 99, 103, 114, 118, 119, 128, 130, 134, 141, 151, 184, 290, 298, 318, 347, 379, 398], "q = (0, 0, 3/2)": [73, 73, 79, 83, 84, 84, 107, 107, 124, 124, 134, 149, 170, 170, 191, 284, 284, 358, 358, 363, 388]}, "dispersion_cm-1": {"(ζ, 0, 0)": {"ζ = 0": [0, 0, 0, 75, 87, 87, 87, 123, 123, 133, 133, 141, 171, 171, 201, 285, 285, 351, 351, 373, 391], "ζ = 3/8*": [49, 58, 78, 88, 90, 97, 106, 121, 122, 127, 128, 141, 148, 151, 184, 286, 294, 327, 349, 384, 392], "ζ = 3/4*": [57, 69, 77, 88, 92, 98, 107, 115, 116, 124, 125, 152, 155, 157, 185, 288, 300, 335, 353, 371, 394], "ζ = 9/8*": [60, 60, 78, 84, 88, 89, 111, 113, 117, 120, 126, 152, 166, 167, 190, 290, 290, 348, 353, 365, 392], "ζ = 3/2": [48, 68, 92, 97, 100, 106, 107, 109, 116, 124, 127, 128, 140, 161, 163, 295, 313, 323, 348, 380, 388]}, "(ζ, ζ, 0)": {"ζ = 0": [0, 0, 0, 75, 87, 87, 87, 123, 123, 133, 133, 141, 171, 171, 201, 285, 285, 351, 351, 373, 391], "ζ = 1/6*": [39, 52, 72, 78, 91, 92, 98, 121, 124, 129, 129, 143, 155, 156, 189, 286, 290, 333, 349, 386, 389], "ζ = 1/4*": [49, 65, 83, 85, 95, 97, 113, 117, 119, 125, 131, 138, 147, 149, 179, 288, 297, 324, 348, 387, 390], "ζ = 1/3*": [51, 76, 79, 92, 96, 96, 116, 119, 120, 126, 127, 131, 142, 152, 170, 292, 308, 317, 348, 385, 390], "ζ = 1/2": [48, 68, 92, 97, 100, 106, 107, 109, 116, 124, 127, 128, 140, 161, 163, 295, 313, 323, 348, 380, 388]}, "(0, 0, ζ)": {"ζ = 0": [0, 0, 0, 75, 87, 87, 87, 123, 123, 133, 133, 141, 171, 171, 201, 285, 285, 351, 351, 373, 391], "ζ = 3/8*": [24, 24, 46, 80, 86, 86, 86, 123, 123, 129, 129, 144, 170, 170, 200, 288, 288, 351, 351, 367, 393], "ζ = 3/4*": [47, 47, 72, 85, 85, 85, 99, 120, 120, 122, 122, 151, 170, 170, 196, 290, 290, 353, 353, 360, 394], "ζ = 9/8*": [65, 65, 78, 84, 85, 85, 111, 111, 122, 123, 123, 152, 170, 170, 193, 287, 287, 356, 356, 360, 391], "ζ = 3/2": [73, 73, 79, 83, 84, 84, 107, 107, 124, 124, 134, 149, 170, 170, 191, 284, 284, 358, 358, 363, 388]}}, "density_of_states": {"bin_width_cm-1": 20, "percent_of_modes": [0, 1, 5, 6, 16, 12, 15, 10, 4, 2, 0, 0, 0, 0, 7, 3, 3, 6, 3, 7]}, "mean_frequency_cm-1": 178, "mean_frequency_by_element_cm-1": {"Ni": 157, "Sn": 98, "S": 288}, "debye_temperature_of_the_mean_frequency_K": 341, "widest_gap_cm-1": 83, "branch_groups": [{"branches": 15, "range_cm-1": [0, 201], "kinetic_energy_percent": {"Ni": 51, "Sn": 40}}, {"branches": 6, "range_cm-1": [284, 398], "kinetic_energy_percent": {"S": 78, "Ni": 21}}], "zero_point_energy_meV_per_atom": 33.1, "vibrational_free_energy_meV_per_atom": {"50 K": 32, "100 K": 28, "200 K": 8, "298 K": -23, "600 K": -159, "1000 K": -398}, "vibrational_entropy_J_per_K_mol_atoms": {"50 K": 4.2, "100 K": 12.5, "200 K": 25.4, "298 K": 34.3, "600 K": 51.0, "1000 K": 63.5}, "isochoric_heat_capacity_J_per_K_mol_atoms": {"50 K": 8.3, "100 K": 15.6, "200 K": 21.2, "298 K": 23.1, "600 K": 24.4, "1000 K": 24.8}, "isochoric_specific_heat_at_298_K_J_per_g_K": 0.338, "mean_on_site_force_constant_N_per_m": {"Ni": 113, "Sn": 76, "S": 174}, "rms_displacement_along_one_axis_at_298_K_Å": {"Ni": 0.1, "Sn": 0.099, "S": 0.084}, "rms_displacement_along_one_axis_at_0_K_Å": {"Ni": 0.048, "Sn": 0.041, "S": 0.048}, "rms_displacement_by_axis_at_298_K_Å": {"Ni": {"c": 0.095, "perpendicular to c": 0.102}, "Sn": {"c": 0.101, "perpendicular to c": 0.099}, "S": {"c": 0.071, "perpendicular to c": 0.09}}}, "ground_state": {"method": "r²SCAN", "program": "dft", "energy_above_hull_meV_per_atom": 1, "magnetic_order": "none"}, "notes_on_the_results": {"notes": ["The zone's boundary is listed only where a wave doubles the cell. The softest mode there has 91% of its kinetic energy on Sn. Sn moves furthest."]}, "run_times": {"this_property": ["r²SCAN single point (7 atoms, 10×10×10 k-mesh): 19 s on 4 vCPUs (AMD EPYC).", "r²SCAN single point, 29 runs: from 19 s (7 atoms, 10×10×10 k-mesh) to 52 s (14 atoms, 500 k-points) on 16 vCPUs (AMD EPYC), summing to 17 min.", "phonopy, phonon spectrum and thermal properties from given force constants (7 atoms): 2 s on 4 vCPUs (AMD EPYC).", "phonopy, phonon density of states from given force constants (7 atoms): 2 s on 4 vCPUs (AMD EPYC).", "phonopy, phonon dispersion from given force constants (7 atoms): 1 s on 4 vCPUs (AMD EPYC).", "Together these used 4.6 vCPU-hours."]}}